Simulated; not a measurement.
{"formula": "Na5Ni2(CO3)2(PO4)2", "space_group": "Pm", "property": "effective masses", "method": {"name": "r²SCAN+U without spin–orbit coupling or phonons, as the bare bands' conductivity masses, averaged over each edge's carriers at 300 K", "program": "The DFT code and BoltzTraP2 26.3.1"}, "notes": ["A carrier's mass is the harmonic mean over directions.", "The distance to the next band is the least at one k-point, among the states within 0.1 eV of the edge.", "The moments are held in their order, which a real crystal may have lost at 300 K. Another order, even of nearly the same energy, can halve or double a heavy mass.", "Values are capped at 50 mₑ. A heavier mass is only rough, and the interpolation's noise can make it far too light.", "These masses can depend strongly on the U, and with the same U two codes differed by a quarter in one of our tests. Real carriers in such a crystal may hop as small polarons, which are left out.", "The remaining notes are on the crystal's structure and ground state.", "In our tests on oxides of divalent Mn or Ni, the gap in r²SCAN with a U was mostly too narrow, by up to 1.8 eV.", "r²SCAN+U can choose the wrong magnetic order, or give one to a crystal that really has none."], "caution": "Some of these results are doubtful; see the notes after them.", "structure": {"cell": {"a": 5.043, "b": 6.611, "c": 8.783, "beta": 90.99}, "sites": [["Na", "1a", 0, 0, 0], ["Na", "2c", 0.0138, 0.2578, 0.6652], ["Na", "2c", 0.5216, 0.239, 0.1859], ["Ni", "1a", 0.5498, 0, 0.5705], ["Ni", "1b", 0.9854, 0.5, 0.2701], ["C", "1a", 0.494, 0, 0.8554], ["C", "1b", 0.05, 0.5, 1.0001], ["P", "1a", 0.0622, 0, 0.3379], ["P", "1b", 0.4812, 0.5, 0.5026], ["O", "1a", 0.2844, 0, 0.77], ["O", "1a", 0.3661, 0, 0.3638], ["O", "1a", 0.4791, 0, 1.0007], ["O", "1a", 0.721, 0, 0.7901], ["O", "1a", 0.9262, 0, 0.4916], ["O", "1b", 0.0713, 0.5, 0.8601], ["O", "1b", 0.1742, 0.5, 0.4635], ["O", "1b", 0.2463, 0.5, 0.0976], ["O", "1b", 0.6243, 0.5, 0.348], ["O", "1b", 0.8226, 0.5, 0.0685], ["O", "2c", 0.547, 0.3106, 0.5946], ["O", "2c", 0.984, 0.1856, 0.2389]], "relaxed_in": "r²SCAN+U (U = 2.4 eV on Ni)", "starting_structure": "a calculated one from the Alexandria database"}, "values": {"electron_mass_mₑ": "over 50", "electron_masses_by_direction_mₑ": {"at 17° from the normal to the bc plane": 24, "at 17° from c": "over 50", "along b": "over 50"}, "electron_density_of_states_mass_mₑ": 15, "effective_density_of_conduction_states_at_300_K_per_cm3": 1.5e+21, "distance_to_the_next_conduction_band_of_its_spin_eV": 2.47, "hole_mass_mₑ": 28, "hole_masses_by_direction_mₑ": {"at 3° from [101]": 16, "at 28° from [10−1]": 37, "along b": "over 50"}, "hole_density_of_states_mass_mₑ": 15, "effective_density_of_valence_states_at_300_K_per_cm3": 1.4e+21, "distance_to_the_next_valence_band_of_its_spin_eV": 0.13}, "ground_state": {"method": "r²SCAN+U", "program": "dft", "energy_above_hull_meV_per_atom": 21, "magnetic_order": "antiferromagnetic"}, "notes_on_the_results": {"notes": ["Electrons: 23.9 mₑ at 17° from the normal to the bc plane, 73 at 17° from c and 560 along b, with a harmonic mean of 52. Their density-of-states mass, with all bands and valleys, is 15.1 mₑ. At the edge's own wavevector, the next band of its spin lies 2.50 eV higher. Among the states within 0.1 eV of the edge, that vertical distance falls to about 2.47 eV.", "Holes: 16.1 mₑ at 3° from [101], 36.7 at 28° from [10−1] and 54 along b, with a harmonic mean of 27.9. Their density-of-states mass, with all bands and valleys, is 14.7 mₑ. At the edge's own wavevector, the next band of its spin lies 0.16 eV lower. Among the states within 0.1 eV of the edge, that vertical distance falls to about 0.13 eV.", "The gap of these bands, 0.16 eV, is well under HSE06's, 1.21, but HSE06 can overstate the gaps of such compounds, so either may be the nearer.", "The real crystal may be a metal, without these band edges.", "The magnetic cell is twice as large as the crystal's primitive cell. That folds the bands, so the next band can be the same one, brought from another wavevector."], "on_the_method": {"known_error": "We have no test on magnets or on bands as narrow as its electrons' and holes', whose masses depend strongly on the functional and the U, and whose real carriers often hop as small polarons."}}, "run_times": {"this_property": ["r²SCAN+U single point with band energies, 7 runs (50 atoms, 160 k-points, spin-polarised): from 4.0 min (bands at 50 k-points) to 15 min (bands at 160 k-points) on 16 vCPUs, summing to 53 min.", "BoltzTraP2, band interpolation and Boltzmann transport (50 atoms, 12 bands, 312 irreducible k-points): 4 s on 4 vCPUs (Intel Xeon).", "Together these used 14 vCPU-hours."]}}